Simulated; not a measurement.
{"property": "hyperfine couplings of a paramagnetic defect, as ESR and ENDOR would see them", "host": "4H-SiC", "formula": "SiC", "defect": "Al on a site of Si next to Al on a site of Si", "symbol": "Al_Si–Al_Si", "charge": -1, "spin_S": "1/2", "lies_on": "the hexagonal site of Si and the hexagonal site of Si", "method": "Every coupling is calculated by DFT, and not measured, in the plane-wave PAW program VASP 6.6.1 (a patched build), with the tensors as in Szász, Hornos, Marsman and Gali (Phys. Rev. B 88, 075202). Each is under its method's name: the screened hybrid HSE06; DD-PBE0, an unscreened hybrid with a share of 1/ε∞ = 0.151 of exact exchange (with ε∞ from r²SCAN in our DFT code); the meta-GGA r²SCAN; or the GGA PBEsol. With less exact exchange a trapped carrier tends to spread further. The cell has 160 sites, on r²SCAN's lattice from our DFT code, with the Γ point alone, a cutoff of 400 eV and the PAW files Al_GW, C and Si_GW. The starting structure and the spin came from an earlier search over sites, shapes and spins, in r²SCAN and HSE06 in our DFT code. HSE06 relaxed it at that spin, aiming at forces under 0.05 eV/Å. Each method was then made self-consistent at that one structure and spin, from HSE06's orbitals. To show the one k-point's error, which is probably smaller in the hybrids, PBEsol was also run on a 2×2×2 Monkhorst–Pack mesh. The contact term includes VASP's perturbative term for the core's polarisation at C, which VASP finds with a GGA's potential in every method. It leaves out the frozen core's polarisation at Al and Si. The calculation is scalar-relativistic, with no spin–orbit coupling, and so has no g shift and no orbital term. It has no vibrations either. Nuclear spins, moments and abundances are from EasySpin's table, after Stone (IAEA INDC(NDS)-0658 and 0650).", "lab_check": "For nuclei other than transition-metal guests' own, the method passed its check against 73 measured couplings of 45 centres: HSE06's median error in a coupling's size was 7%, with 65 within 30%. DD-PBE0's was 7%, r²SCAN's 10% and PBEsol's 19%. HSE06's median error in 16 measured quadrupole couplings' sizes was 8%, and 58 of 71 centres had the point group of their source's model. Signs weren't checked, and many of the measured values were read from abstracts or from others' tables. Another 8 measured centres have no finished calculation.", "known_error": "In tests in HSE06 on a few centres, the largest coupling of the atom with the most spin changed by up to 7% in a cell twice as large (5 centres, in SiC, AlN, Si₃N₄ and HfO₂), by up to 3% with a higher cutoff and finer grids (9 centres), and by under 1% when relaxed further (10). In the first two of those tests, weaker couplings changed by up to 11% and 6%. All of those were at the Γ point. For five more centres in smaller cells of InGaZnO₄, In₂O₃ and ZnO, three of them at a mean-value point, the higher cutoff and finer grids changed none by over 4%. In narrower gaps the spin reaches further, and the errors are larger: for Se⁺ in Si, in PBEsol, 512 sites on a mesh changed the nearest Si's coupling by about 20%, and a weaker one by over a factor of two. Each PAW file was tested on a few small radicals or free ions, against all-electron X2C in PySCF in the same functional, with the coupling's operator by our own code. Each isotope below has VASP's error in a for the worst test with s-like spin, and for the worst with pure p or d spin, whose a comes from polarisation alone, where there was such a test. Those errors are percentages of the all-electron HSE06 value, and a positive one lies on the side away from zero. With p or d spin, much of r²SCAN's and PBEsol's difference from HSE06 in a is this error in the core's treatment, so b and the atoms' spins compare the functionals more fairly. The field gradients weren't tested in that way. Quadrupole couplings of B, Zn, Ga, Ge and In may be somewhat off. Searching 61 defects again, with three times the random moves, found a lower state at 7 of their 183 stable charges (4%).", "definitions": "Couplings are for H = S·A·I, with the state's whole spin S, and include the sign of the isotope's magnetic moment. The isotropic part a is the contact term. The axial part b is half of the dipolar principal value of largest size, so an axial tensor has a + 2b along its axis and a − b across it. At g = 2, 28.0 MHz splits a line by 1 mT. Vzz is the electric field gradient's principal value of largest size, and η is |Vxx − Vyy|/|Vzz|. In the methods other than HSE06, b and Vzz are from the principal values whose axes lie nearest to HSE06's. An atom's spin is the net spin, in electrons, of all the space that is nearer to it than to any other atom, so a vacancy's is shared among its neighbours. The parts by angular momentum are those within its PAW sphere, which misses much of a diffuse orbital and can take in some of a neighbour's. Places are in Å from the defect's middle. They and the axes are in the Cartesian frame of the primitive cell below. A small v is a vacancy.", "notes": ["The quadrupole coupling of Al may be somewhat too small, through its PAW file."], "structure_in_HSE06": {"in_words": "One Al lies on a 4-fold site of Si, with 4 C at 1.96 to 2.01 Å. One Al lies on a 4-fold site of Si, with 4 C at 1.96 to 2.01 Å. Those two atoms are 3.05 Å apart.", "atoms_as_element_x_y_z_spin": ["Al -0.76 1.32 0.00 0.03", "Al 0.76 -1.32 0.00 0.03", "C 2.36 -0.41 -0.69 0.01", "C 0.82 2.24 -0.69 0.01", "C 0.74 -1.35 1.96 0.01", "C -0.80 1.31 1.96 0.01", "C -0.91 -0.53 -0.75 0.35", "C -2.42 2.22 -0.70 0.15", "C 0.72 -3.21 -0.70 0.15"]}, "spin_on_all_atoms_by_element": {"HSE06": {"Al": 0.06, "C": 0.93, "Si": 0.01}, "DD-PBE0": {"Al": 0.06, "C": 0.92, "Si": 0.02}, "r²SCAN": {"Al": 0.05, "C": 0.94, "Si": 0.01}, "PBEsol": {"Al": 0.05, "C": 0.9, "Si": 0.05}, "PBEsol on the mesh": {"Al": 0.06, "C": 0.88, "Si": 0.06}}, "isotopes": {"²⁷Al": {"I": "5/2", "γ/2π_MHz/T": 11.103, "Q_barn": 0.1466, "natural_abundance_percent": 100.0, "tests_on_radicals": {"with s-like spin": {"all_electron_a_in_HSE06_MHz": 640, "VASP's_error_percent": {"HSE06": -1, "r²SCAN": -5, "PBEsol": 0}}, "with pure p spin": {"all_electron_a_in_HSE06_MHz": -118, "VASP's_error_percent": {"HSE06": 4, "r²SCAN": 11, "PBEsol": -4}}, "VASP's_error_in_b_in_HSE06_percent": 0}}, "¹³C": {"I": "1/2", "γ/2π_MHz/T": 10.708, "natural_abundance_percent": 1.07, "tests_on_radicals": {"with s-like spin": {"all_electron_a_in_HSE06_MHz": 288, "VASP's_error_percent": {"HSE06": 1, "r²SCAN": 9, "PBEsol": 5}}, "with pure p spin": {"all_electron_a_in_HSE06_MHz": 83.2, "VASP's_error_percent": {"HSE06": 5, "r²SCAN": 40, "PBEsol": 19}}, "VASP's_error_in_b_in_HSE06_percent": 3}}, "²⁹Si": {"I": "1/2", "γ/2π_MHz/T": -8.465, "natural_abundance_percent": 4.6832, "tests_on_radicals": {"with s-like spin": {"all_electron_a_in_HSE06_MHz": -416, "VASP's_error_percent": {"HSE06": 1, "r²SCAN": -5, "PBEsol": 2}}, "with pure p spin": {"all_electron_a_in_HSE06_MHz": -145, "VASP's_error_percent": {"HSE06": 3, "r²SCAN": -15, "PBEsol": 8}}, "VASP's_error_in_b_in_HSE06_percent": -1}}}, "about_the_shells": "No symmetry was imposed on the runs. The approximate point group has those of the crystal's operations that keep the nearby atoms within 0.07 Å (0.2 Å in a flexible network, if its bonds match), and the main spins and their couplings within 15%, in HSE06 or on a mesh if one was run. Spins and tensors are averaged over it, since the supercell and its k-point often have less symmetry than the defect. Where they split like nuclei by more than that, the group found is too low. A shell is the nuclei of one element that lie about as far from the defect's middle and whose principal values match within about 5% of the largest, by symmetry or by chance. Its values are their mean, and its place, neighbours and axis are those of one of them. Only the defect's own atoms, those with the most spin and the most strongly coupled are given, and none that lies nearly as close to the defect's image in the next cell. The values are for one frozen structure, whose spin can be gathered on fewer atoms than ESR finds. A real centre that hops or tunnels between like distortions shows their average, and one on another of the host's sites may differ.", "approximate_point_group": "Cs", "shells": [{"nucleus": "²⁷Al", "count": 2, "role": "the defect's own", "place_Å": "-0.76 1.32 0.00", "from_the_nearest_atom_with_the_most_spin_Å": 2.0, "neighbours": "4 C at 1.96 to 2.01 Å", "spin_on_each_atom": {"HSE06": 0.029, "DD-PBE0": 0.028, "r²SCAN": 0.026, "PBEsol": 0.026, "PBEsol on the mesh": 0.028}, "spin_in_its_sphere_in_HSE06": {"s": -0.003, "p": 0.018, "d": 0.012}, "isotropic_a_MHz": {"HSE06": -34.2, "DD-PBE0": -27.0, "r²SCAN": -21.6, "PBEsol": -11.3, "PBEsol on the mesh": -8.17}, "axial_b_MHz": {"HSE06": 9.18, "DD-PBE0": 8.39, "r²SCAN": 7.52, "PBEsol": 6.49, "PBEsol on the mesh": 6.09}, "principal_values_in_HSE06_MHz": [-44.0, -42.7, -15.8], "axis_of_b_in_HSE06": "-0.29 0.94 0.15", "quadrupole_coupling_eQVzz/h_MHz": {"HSE06": 8.14, "DD-PBE0": 7.65, "r²SCAN": 7.05, "PBEsol": 6.41, "PBEsol on the mesh": 6.38}, "η_in_HSE06": 0.28}, {"nucleus": "¹³C", "count": 1, "role": "the one with the most spin in HSE06", "place_Å": "-0.91 -0.53 -0.75", "neighbours": "2 Si at 1.83 to 1.84 Å and 2 Al at 2.00 Å", "spin_on_each_atom": {"HSE06": 0.354, "DD-PBE0": 0.316, "r²SCAN": 0.297, "PBEsol": 0.239, "PBEsol on the mesh": 0.24}, "spin_in_its_sphere_in_HSE06": {"s": 0.01, "p": 0.198}, "isotropic_a_MHz": {"HSE06": 25.5, "DD-PBE0": 20.1, "r²SCAN": 38.9, "PBEsol": 14.2, "PBEsol on the mesh": 14.2}, "core's_part_of_a_in_HSE06_MHz": -40.3, "axial_b_MHz": {"HSE06": 34.9, "DD-PBE0": 31.2, "r²SCAN": 29.9, "PBEsol": 23.2, "PBEsol on the mesh": 22.8}, "principal_values_in_HSE06_MHz": [95.2, -9.62, -9.12], "axis_of_b_in_HSE06": "-0.50 0.87 0.00"}, {"nucleus": "¹³C", "count": 2, "place_Å": "-2.42 2.22 -0.70", "from_the_nearest_atom_with_the_most_spin_Å": 3.14, "neighbours": "3 Si at 1.85 to 1.87 Å and 1 Al at 2.01 Å", "spin_on_each_atom": {"HSE06": 0.155, "DD-PBE0": 0.15, "r²SCAN": 0.145, "PBEsol": 0.128, "PBEsol on the mesh": 0.117}, "spin_in_its_sphere_in_HSE06": {"s": 0.005, "p": 0.091}, "isotropic_a_MHz": {"HSE06": 18.5, "DD-PBE0": 15.4, "r²SCAN": 25.0, "PBEsol": 11.0, "PBEsol on the mesh": 12.3}, "core's_part_of_a_in_HSE06_MHz": -18.8, "axial_b_MHz": {"HSE06": 16.3, "DD-PBE0": 15.8, "r²SCAN": 15.4, "PBEsol": 13.2, "PBEsol on the mesh": 11.6}, "principal_values_in_HSE06_MHz": [51.2, 2.19, 2.1], "axis_of_b_in_HSE06": "-0.66 0.74 -0.14"}, {"nucleus": "²⁹Si", "count": 2, "place_Å": "-2.37 -1.37 -0.03", "from_the_nearest_atom_with_the_most_spin_Å": 1.83, "neighbours": "4 C at 1.83 to 1.90 Å", "spin_on_each_atom": {"HSE06": 0.0, "DD-PBE0": 0.002, "r²SCAN": 0.0, "PBEsol": 0.004, "PBEsol on the mesh": 0.004}, "spin_in_its_sphere_in_HSE06": {"s": -0.002, "p": -0.006, "d": 0.006}, "isotropic_a_MHz": {"HSE06": 19.7, "DD-PBE0": 16.8, "r²SCAN": 17.9, "PBEsol": 11.3, "PBEsol on the mesh": 11.4}, "axial_b_MHz": {"HSE06": -0.21, "DD-PBE0": -0.11, "r²SCAN": -0.16, "PBEsol": 0.0, "PBEsol on the mesh": 0.02}, "principal_values_in_HSE06_MHz": [19.9, 19.8, 19.2], "axis_of_b_in_HSE06": "0.33 0.19 0.92"}, {"nucleus": "²⁹Si", "count": 2, "caution": "Some of these results are doubtful; see the notes after them.", "place_Å": "-2.33 3.97 -0.03", "from_the_nearest_atom_with_the_most_spin_Å": 4.77, "neighbours": "4 C at 1.87 to 1.90 Å", "spin_on_each_atom": {"HSE06": 0.009, "DD-PBE0": 0.009, "r²SCAN": 0.008, "PBEsol": 0.01, "PBEsol on the mesh": 0.011}, "spin_in_its_sphere_in_HSE06": {"s": -0.002, "p": 0.005, "d": 0.006}, "isotropic_a_MHz": {"HSE06": 16.2, "DD-PBE0": 14.1, "r²SCAN": 12.9, "PBEsol": 8.28, "PBEsol on the mesh": 2.22}, "axial_b_MHz": {"HSE06": -3.08, "DD-PBE0": -2.97, "r²SCAN": -2.72, "PBEsol": -2.47, "PBEsol on the mesh": -1.74}, "principal_values_in_HSE06_MHz": [19.8, 18.8, 10.1], "axis_of_b_in_HSE06": "-0.34 0.93 0.11", "notes_on_the_results": {"caution": ["Between the one k-point and the mesh, PBEsol differs by over a third in this shell's largest hyperfine coupling, so every method is rough there."]}}, {"nucleus": "²⁹Si", "count": 4, "place_Å": "-0.81 -4.02 -0.03", "from_the_nearest_atom_with_the_most_spin_Å": 3.57, "neighbours": "4 C at 1.85 to 1.90 Å", "spin_on_each_atom": {"HSE06": -0.002, "DD-PBE0": -0.001, "r²SCAN": -0.001, "PBEsol": 0.001, "PBEsol on the mesh": 0.001}, "spin_in_its_sphere_in_HSE06": {"s": -0.001, "p": -0.003, "d": 0.002}, "isotropic_a_MHz": {"HSE06": 9.3, "DD-PBE0": 8.57, "r²SCAN": 9.8, "PBEsol": 6.68, "PBEsol on the mesh": 6.45}, "axial_b_MHz": {"HSE06": 0.14, "DD-PBE0": 0.13, "r²SCAN": 0.2, "PBEsol": 0.13, "PBEsol on the mesh": 0.13}, "principal_values_in_HSE06_MHz": [9.59, 9.27, 9.04], "axis_of_b_in_HSE06": "0.87 -0.09 -0.49"}, {"nucleus": "¹³C", "count": 2, "place_Å": "-2.35 -3.15 -0.66", "from_the_nearest_atom_with_the_most_spin_Å": 2.99, "neighbours": "4 Si at 1.87 to 1.89 Å", "spin_on_each_atom": {"HSE06": 0.021, "DD-PBE0": 0.021, "r²SCAN": 0.022, "PBEsol": 0.022, "PBEsol on the mesh": 0.023}, "spin_in_its_sphere_in_HSE06": {"s": 0.001, "p": 0.013}, "isotropic_a_MHz": {"HSE06": 1.59, "DD-PBE0": 1.36, "r²SCAN": 3.2, "PBEsol": 1.19, "PBEsol on the mesh": 1.73}, "core's_part_of_a_in_HSE06_MHz": -2.74, "axial_b_MHz": {"HSE06": 2.51, "DD-PBE0": 2.56, "r²SCAN": 2.68, "PBEsol": 2.52, "PBEsol on the mesh": 2.42}, "principal_values_in_HSE06_MHz": [6.62, -1.2, -0.64], "axis_of_b_in_HSE06": "-0.09 0.99 0.11"}, {"nucleus": "¹³C", "count": 2, "place_Å": "-0.80 -2.26 -3.20", "from_the_nearest_atom_with_the_most_spin_Å": 3.0, "neighbours": "4 Si at 1.88 to 1.89 Å", "spin_on_each_atom": {"HSE06": 0.019, "DD-PBE0": 0.02, "r²SCAN": 0.021, "PBEsol": 0.021, "PBEsol on the mesh": 0.021}, "spin_in_its_sphere_in_HSE06": {"s": 0.001, "p": 0.013}, "isotropic_a_MHz": {"HSE06": 1.35, "DD-PBE0": 1.11, "r²SCAN": 2.92, "PBEsol": 0.98, "PBEsol on the mesh": 1.46}, "core's_part_of_a_in_HSE06_MHz": -2.61, "axial_b_MHz": {"HSE06": 2.4, "DD-PBE0": 2.45, "r²SCAN": 2.58, "PBEsol": 2.45, "PBEsol on the mesh": 2.13}, "principal_values_in_HSE06_MHz": [6.15, -1.35, -0.76], "axis_of_b_in_HSE06": "-0.21 0.91 0.37"}], "agreement_between_methods": {"about": "Each is against HSE06. The overlap is 1 − Σ|s − s′|/Σ(|s| + |s′|) over all atoms, and is 1 where their spins are the same. The counts and the mean are over the shells above that have a principal value of 5 MHz or more in HSE06, and the mean is of the changes' sizes, in the principal value whose axis lies nearest to that of HSE06's largest.", "DD-PBE0": {"overlap_of_the_atoms'_spins": 0.95, "shells_with_the_same_sign_of_a": "8 of 8", "same_strongest_shell": true, "mean_change_in_the_largest_principal_value_percent": 10}, "r²SCAN": {"overlap_of_the_atoms'_spins": 0.92, "shells_with_the_same_sign_of_a": "8 of 8", "same_strongest_shell": true, "mean_change_in_the_largest_principal_value_percent": 18}, "PBEsol": {"overlap_of_the_atoms'_spins": 0.83, "shells_with_the_same_sign_of_a": "8 of 8", "same_strongest_shell": true, "mean_change_in_the_largest_principal_value_percent": 32}}, "host_crystal": {"space_group": "P6_3mc", "primitive_cell_Å": ["3.0779 0.0000 0.0000", "-1.5390 2.6655 0.0000", "0.0000 0.0000 10.0772"], "supercell_matrix": [[0, 4, 0], [2, -1, -1], [-5, -2, 0]], "nearest_image_Å": 12.3}, "run_times": ["a rough start in PBEsol or PBEsol+U, an HSE06 relaxation, and the couplings in HSE06 and then in the three other methods, and in PBEsol on a mesh, in VASP (160 atoms): 4,735 s on 16 vCPUs (AMD EPYC)."]}